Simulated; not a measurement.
{"reaction": "[Ag(H₂O)₄]⁺ + C₃H₃N₂⁻ ⇌ [Ag(C₃H₄N₂)(OH)] + 3 H₂O", "what": "Binding of C₃H₃N₂⁻, to give Ag(I) with 1 × imidazole, at a net charge of 0", "ligand": {"name": "imidazole", "as_a_neutral_molecule": "C₃H₄N₂", "SMILES_without_its_movable_protons,_and_with_its_donors_numbered": "c1c[n-:1]c[n:2]1"}, "about": "An equilibrium in water at 25 °C and infinite dilution, of the sort that decides what wet etches, cleans and polishes dissolve and keep in solution. A complex here has one central atom, and is given in its lowest form found, with whatever number of bound waters that has. Ions and ligands are crossed to fill series, so many of these species would really precipitate, polymerise or react further, or form too slowly to be seen, and none of that is considered.", "series": ["Binding of C₃H₃N₂⁻, to give M(I) with 1 × imidazole, at a net charge of 0", "Binding of L, with a charge of −1, to give Ag(I) with 1 × L, at a net charge of 0", "Binding of C₃H₃N₂⁻, to give Ag(I) with n × imidazole, at a net charge of +1 − n"], "method": {"solvent": "There are two models of the water, both inside a continuum. The fuller one gives each solute 12 explicit outer waters, beyond any that are bound to its centre. The other has no outer waters. The continuum has no hydrogen bonds, and hydrates small or highly charged ions too weakly, so without outer waters a reaction that neutralises charge is often too favourable by many powers of ten.", "structures": "The learned potential OrbMol-v2, with a cheap continuum and corrections from DFT, searched the number of bound waters, the donors, the protons' places, the shape and the conformation. The lowest forms were then relaxed in B3LYP-D4 by PySCF, in C-PCM water with SMD's radii, with def2-SVP on H to F, def2-TZVP on heavier atoms (less the main groups' f functions), and diffuse functions on N, chalcogens and halogens. They were ranked by their free energy in ωB97M-V, the main method, less 8 kJ/mol for each bound water, which is our estimate of its gain from outer waters. The lowest was given outer waters, as were any close second and any likely form with one or two more bound waters, which may last only among outer ones. The lowest of those was then taken, by that method and the potential's vibrations, or by DFT's own where those were in doubt. It's used in every method. The model with no outer waters uses the form from which that cluster was begun, which needn't be its own lowest. Except under its clusters, a species is described below as it is with no outer waters.", "outer_waters": "The learned potential searched about 250 arrangements of the outer waters on that form, and B3LYP-D4 relaxed the whole of the likeliest cluster in which the solute keeps its protons and ligands. Its vibrations are from one-sided differences of DFT's forces, less the potential's estimate of their anharmonic error. A solute X has the chemical potential of X(H₂O)₁₂, less that of (H₂O)₁₂ at a twelfth of the liquid's concentration. One minimum so stands for the liquid's many arrangements. Bound waters may come off as it relaxes, which leaves more than 12 outer ones, and those further ones are subtracted at water's own chemical potential. The solute's conformation isn't searched again among the waters, so it may keep an inner hydrogen bond that they would really open. A free ligand, or an ion with only water's ligands, usually has the mean of two or three independent searches. Any CCSD(T) value with outer waters is ωB97M-V's, plus what CCSD(T) changes in the reaction without them, in which each proton is for this counted as H₃O⁺ less H₂O. There is none if a species has another form among the waters.", "free_energies": "All methods share the terms for nuclear motion: a rigid rotor with B3LYP-D4's unscaled harmonic vibrations, from differences of its forces, with Grimme's free-rotor entropy for modes under about 100 cm⁻¹. Small imaginary wavenumbers, which waters' nearly free turns often give, count as real. The terms include the spin's multiplicity and the symmetry number, which for a complex and its clusters is that of its donors on the nearest ideal polyhedron, halved if it's chiral and its ligand isn't. A linear complex has the whole molecule's, if that is larger. Other forms, conformers and orbital degeneracy aren't counted. Solutes are at 1 mol/L, and water is the pure liquid.", "energies": "Final energies are single points by PySCF, in the def2-TZVPD basis with density fitting, in SMD's continuum of water at 25 °C, with SMD18's radii for Br and I and at least 2 Å for each metal. Elements past Kr have def2's scalar-relativistic core potentials, and there is no other relativity, no spin–orbit coupling and no counterpoise correction. The second continuum is C-PCM, with 1.2 times the van der Waals radii (1.32 Å for H, and at least 2.4 Å for metals) and no surface tensions. The values in a vacuum are on the same structures. There most ions with two or more negative charges don't bind their last electrons, which only the basis holds in. CCSD(T) is a composite estimate of its basis limit in a vacuum, with ωB97M-V's solvation energy added: Hartree–Fock in quadruple zeta, MP2's correlation extrapolated from triple and quadruple zeta (both by PySCF), and Psi4's DLPNO-CCSD(T) less its local MP2 in triple zeta, with its normal cut-offs, but for a tight one on pairs and looser ones on triples. The bases are jun-cc-pV(n+d)Z for H, B to F and Al to Cl, cc-pwCVnZ for the d block, and aug-cc-pwCVnZ less its highest diffuse shell for the heavier p block, with core potentials from Cu on. The d block's outer cores and the heavier p block's d shells are correlated, and other cores are frozen. On 14 small reactions of ours, the local approximation was 0.014 eV (0.6% of their mean size) from canonical CCSD(T) on average, and at most 0.04 eV (3%), and bound every complex a little too weakly.", "water": "With outer waters, a water molecule's chemical potential is the step from (H₂O)₁₂ to (H₂O)₁₃, by the means of about 16 searches of each. Without them, it's that of one molecule in the continuum, at 55.34 mol/L.", "properties": "Charges, spins and Wiberg's bond orders are of ωB97M-V's orbitals in SMD, in intrinsic atomic orbitals that are built on the free atoms' Hartree–Fock orbitals. The frontier levels are that calculation's too, where the lowest empty one is often a diffuse state, and the dipole is about the centre of mass.", "tests": "Of 464 species that were searched again with twice the starts, 13 came out over 14 kJ/mol lower with outer waters, which is 2.5 powers of ten in a constant, and 13 as much higher. The largest fall was 25 kJ/mol. Of 925 searches of outer waters on ions that had several, 1 ended over 25 kJ/mol above their middle one, or the lower of two. Such a stray is left out, but wouldn't be noticed in a complex with a ligand, which nearly always has only one. In 189 reactions with no outer waters, ωB97M-V/def2-QZVPPD was 2.9 kJ/mol from the main method on average (4.2% of their free energies' mean size). In 189 reactions with no outer waters, ωB97M-V by Psi4 was 0.9 kJ/mol from the main method on average (1.3% of their free energies' mean size).", "runs": "The runs below include those on rival forms, whose warnings needn't apply to the forms that are used."}, "doubts": ["Some of these results are doubtful; see the notes after them."], "results": [{"model": "with 12 outer waters", "equation": "[Ag(H₂O)₄]⁺ + C₃H₃N₂⁻ ⇌ [Ag(C₃H₄N₂)(OH)] + 3 H₂O", "known_error": "Against 553 binding constants that were measured, or follow from measured constants, ωB97M-V's values with 12 outer waters were 2.5 powers of ten off on average (50% of their mean size), with a mean error of +1.8. The other methods' average misses were: PBE0-D3(BJ) 3.3, r²SCAN-D4 2.9, CCSD(T) 2.5 (on 131). Between like-charged cases that differ only in the ion or the ligand, the 2741 changes were off by 67% of their measured mean size, and 92% of the 1754 of a power of ten or more had the right sign. Within one oxidation state, the 2708 changes were off by 67% of their measured mean size, and 92% of the 1736 of a power of ten or more had the right sign. The check of ωB97M-V, whose marks were 2 powers of ten, 50% and 85%, was missed. For the 270 with a ligand that we class, like this one, as binding by one donor, the mean error was +0.3, with a standard deviation of 1.9. For the 47 with this case's charges, the mean error was +0.0, with a standard deviation of 2.1. For the 23 with this ion, the mean error was +0.3, with a standard deviation of 2.7. For the 24 with this ligand, the mean error was +1.0, with a standard deviation of 1.2.", "scatter": "Independent searches of one solute's outer waters scatter by about 6 kJ/mol, which here is a standard deviation of about 1.4 in the value.", "log₁₀ K of binding": {"ωB97M-V": 5.9, "PBE0-D3(BJ)": 8.5, "r²SCAN-D4": 8.5}, "agreement": "The 3 methods agree in sign, and span 2.6, or 44% of ωB97M-V's value. They share the structures and the model of the water, whose errors aren't in that spread."}, {"model": "with no outer waters", "equation": "[Ag(H₂O)₅]⁺ + C₃H₃N₂⁻ ⇌ [Ag(C₃H₄N₂)(OH)] + 4 H₂O", "known_error": "Against 553 binding constants that were measured, or follow from measured constants, ωB97M-V's values with no outer waters were 9.3 powers of ten off on average (185% of their mean size), with a mean error of +9.3. The other methods' average misses were: PBE0-D3(BJ) 10.0, r²SCAN-D4 10.1, LC-ωPBE-D3(BJ) 10.4, CCSD(T) 9.1 (on 188). Between like-charged cases that differ only in the ion or the ligand, the 2741 changes were off by 121% of their measured mean size, and 93% of the 1754 of a power of ten or more had the right sign. Within one oxidation state, the 2708 changes were off by 120% of their measured mean size, and 93% of the 1736 of a power of ten or more had the right sign. The check of ωB97M-V, whose marks were 2 powers of ten, 50% and 85%, was missed. For the 270 with a ligand that we class, like this one, as binding by one donor, the mean error was +6.9, with a standard deviation of 5.1. For the 47 with this case's charges, the mean error was +7.4, with a standard deviation of 4.2. For the 23 with this ion, the mean error was +4.9, with a standard deviation of 3.1. For the 24 with this ligand, the mean error was +1.2, with a standard deviation of 1.1.", "log₁₀ K of binding": {"ωB97M-V": 13.9, "PBE0-D3(BJ)": 16.9, "r²SCAN-D4": 16.8, "LC-ωPBE-D3(BJ)": 18.0, "CCSD(T)": 17.6}, "agreement": "The 5 methods agree in sign, and span 4.1, or 29% of ωB97M-V's value. They share the structures and the model of the water, whose errors aren't in that spread.", "in_another_continuum": {"ωB97M-V in C-PCM": 13.4}}], "free_energy's_parts_kJ_per_mol": {"ωB97M-V energy in a vacuum": -372.8, "ωB97M-V SMD solvation": 331.9, "B3LYP-D4 nuclear motion, with spin and symmetry": -38.2, "total with no outer waters": -79.2, "ωB97M-V change to the model with outer waters": 45.3, "total with 12 outer waters": -33.9}, "species": [{"species": "[Ag(H₂O)₅]⁺", "spin": "singlet", "coordination_number": 5, "shape": "trigonal bipyramidal", "bonds_to_the_centre": [{"donor": "H₂O", "B3LYP-D4_lengths_Å": [2.478, 2.481, 2.489, 2.504, 2.505], "ωB97M-V_bond_orders": [0.09, 0.09, 0.09, 0.09, 0.09]}], "ωB97M-V_charges_e": {"Ag": 0.76, "H₂O, on average": 0.05}, "most_positive_proton": {"on": "O", "ωB97M-V_charge_e": 0.422, "B3LYP-D4_bond_length_Å": 0.97}, "ωB97M-V_levels_eV": {"highest filled": -9.679, "lowest empty": 0.232}, "ωB97M-V_dipole_D": 1.98, "ωB97M-V_SMD_solvation_energy_kJ_per_mol": -294.4, "CCSD_T1_diagnostic": 0.0101, "B3LYP-D4_zero_point_energy_kJ_per_mol": 302.8, "B3LYP-D4_symmetric_stretch_of_the_bonds_to_the_centre_cm⁻¹": 212, "symmetry_number": 6, "searched": {"relaxations by the learned potential": 264, "constitutions ranked by DFT": 9, "forms that DFT began to relax": 9}, "other_forms": [{"form": "[Ag(H₂O)₄]⁺", "spin": "singlet", "shape": "tetrahedral", "donors": {"H₂O": 4}, "free_energy_above_it_with_no_outer_waters_kJ_per_mol": {"ωB97M-V": -2.3, "PBE0-D3(BJ)": -3.1, "r²SCAN-D4": 1.9, "LC-ωPBE-D3(BJ)": -5.5}}, {"form": "[Ag(H₂O)₃]⁺", "spin": "singlet", "shape": "trigonal planar", "donors": {"H₂O": 3}, "free_energy_above_it_with_no_outer_waters_kJ_per_mol": {"ωB97M-V": -5.5, "PBE0-D3(BJ)": -7.2, "r²SCAN-D4": 1.0, "LC-ωPBE-D3(BJ)": -11.2}}, {"form": "[Ag(H₂O)₂]⁺", "spin": "singlet", "shape": "linear", "donors": {"H₂O": 2}, "free_energy_above_it_with_no_outer_waters_kJ_per_mol": {"ωB97M-V": -3.4, "PBE0-D3(BJ)": -7.4, "r²SCAN-D4": 3.2, "LC-ωPBE-D3(BJ)": -12.3}}], "forms_compared_with_outer_waters": {"about": "Each is from its own search, and as DFT left it. Their free energies are by ωB97M-V and the learned potential's vibrations, and are unsure by about 10 kJ/mol. ", "forms": [{"form": "[Ag(H₂O)₄]⁺", "spin": "singlet", "shape": "tetrahedral", "donors": {"H₂O": 4}, "free_energy_kJ_per_mol": 0}, {"form": "[Ag(H₂O)₃]⁺", "spin": "singlet", "shape": "T-shaped", "donors": {"H₂O": 3}, "free_energy_kJ_per_mol": 24}]}, "its_clusters_with_outer_waters": [{"its_form_in_this_cluster": {"form": "[Ag(H₂O)₄]⁺", "spin": "singlet", "shape": "tetrahedral", "donors": {"H₂O": 4}}, "hydrogen_bonds_given_to_the_outer_waters": 8, "hydrogen_bonds_taken_from_them": 4, "ωB97M-V_charge_on_them_e": 0.33, "B3LYP-D4_bonds_to_the_centre_Å": {"H₂O": [2.318, 2.388, 2.488, 2.581]}, "ωB97M-V_chemical_potential_less_that_with_no_outer_waters_kJ_per_mol": -4.4}, {"hydrogen_bonds_given_to_the_outer_waters": 10, "hydrogen_bonds_taken_from_them": 5, "ωB97M-V_charge_on_them_e": 0.33, "B3LYP-D4_bonds_to_the_centre_Å": {"H₂O": [2.447, 2.479, 2.513, 2.534, 2.548]}, "ωB97M-V_chemical_potential_less_that_with_no_outer_waters_kJ_per_mol": -2.5}]}, {"species": "C₃H₃N₂⁻", "spin": "singlet", "ωB97M-V_most_negative_donor's_charge_e": -0.58, "ωB97M-V_levels_eV": {"highest filled": -7.769, "lowest empty": 1.489}, "ωB97M-V_dipole_D": 1.73, "ωB97M-V_SMD_solvation_energy_kJ_per_mol": -265.9, "CCSD_T1_diagnostic": 0.0125, "B3LYP-D4_zero_point_energy_kJ_per_mol": 152.1, "symmetry_number": 2, "searched": {"relaxations by the learned potential": 132, "constitutions ranked by DFT": 1, "forms that DFT began to relax": 1}, "its_clusters_with_outer_waters": [{"hydrogen_bonds_given_to_the_outer_waters": 0, "hydrogen_bonds_taken_from_them": 4, "ωB97M-V_charge_on_them_e": -0.36, "ωB97M-V_chemical_potential_less_that_with_no_outer_waters_kJ_per_mol": 6.2}, {"hydrogen_bonds_given_to_the_outer_waters": 0, "hydrogen_bonds_taken_from_them": 4, "ωB97M-V_charge_on_them_e": -0.37, "ωB97M-V_chemical_potential_less_that_with_no_outer_waters_kJ_per_mol": -1.5}, {"hydrogen_bonds_given_to_the_outer_waters": 0, "hydrogen_bonds_taken_from_them": 4, "ωB97M-V_charge_on_them_e": -0.36, "ωB97M-V_chemical_potential_less_that_with_no_outer_waters_kJ_per_mol": -8.1}]}, {"species": "[Ag(C₃H₄N₂)(OH)]", "spin": "singlet", "coordination_number": 2, "shape": "linear", "opposite_each_other": ["OH and ring N of C₃H₄N₂"], "bonds_to_the_centre": [{"donor": "ring N of C₃H₄N₂", "B3LYP-D4_lengths_Å": [2.095], "ωB97M-V_bond_orders": [0.28]}, {"donor": "OH", "B3LYP-D4_lengths_Å": [2.071], "ωB97M-V_bond_orders": [0.32]}], "ωB97M-V_charges_e": {"Ag": 0.64, "C₃H₄N₂": 0.17, "OH": -0.81}, "the_ligands'_movable_protons_are_on": {"ring N": 1}, "most_positive_proton": {"on": "N", "ωB97M-V_charge_e": 0.375, "B3LYP-D4_bond_length_Å": 1.019}, "ωB97M-V_levels_eV": {"highest filled": -9.249, "lowest empty": 0.822}, "ωB97M-V_dipole_D": 14.81, "ωB97M-V_SMD_solvation_energy_kJ_per_mol": -105.2, "CCSD_T1_diagnostic": 0.0152, "B3LYP-D4_zero_point_energy_kJ_per_mol": 222.5, "symmetry_number": 1, "searched": {"relaxations by the learned potential": 352, "constitutions ranked by DFT": 18, "forms that DFT began to relax": 12}, "B3LYP-D4_harmonic_wavenumbers_cm⁻¹": "35 69 83 155 188 225 445 616 651 679 686 761 853 892 931 959 1076 1098 1137 1199 1280 1371 1456 1533 1577 3272 3284 3292 3596 3800", "B3LYP-D4_atoms_Å": "Ag 0.000 0.000 0.000; C -2.854 -2.764 1.604; C -1.593 -2.234 1.500; N -1.620 -1.190 0.592; C -2.872 -1.091 0.155; N -3.640 -2.027 0.747; H -3.253 -3.581 2.198; H -0.680 -2.528 2.011; H -3.247 -0.372 -0.571; O 1.601 1.209 -0.517; H 1.927 0.910 -1.378; H -4.637 -2.160 0.583", "its_clusters_with_outer_waters": [{"hydrogen_bonds_given_to_the_outer_waters": 2, "hydrogen_bonds_taken_from_them": 2, "ωB97M-V_charge_on_them_e": -0.13, "B3LYP-D4_bonds_to_the_centre_Å": {"ring N of C₃H₄N₂": [2.09], "OH": [2.078]}, "ωB97M-V_chemical_potential_less_that_with_no_outer_waters_kJ_per_mol": 4.5}], "the_first_cluster's_B3LYP-D4_atoms_Å": "Ag 0.000 0.000 0.000; C -2.321 -2.760 2.322; C -1.209 -2.434 1.583; N -1.336 -1.128 1.146; C -2.500 -0.679 1.612; N -3.118 -1.639 2.324; H -2.605 -3.675 2.835; H -0.341 -3.041 1.341; H -2.912 0.315 1.455; O 1.321 1.204 -1.060; H 0.976 1.401 -1.952; H -4.035 -1.510 2.788; O 0.941 3.497 0.190; H 1.072 2.607 -0.273; H 1.821 3.679 0.598; O 3.564 3.731 1.139; H 3.783 3.003 0.514; H 3.934 4.530 0.700; O -5.402 -1.992 6.056; H -5.490 -1.544 5.183; H -5.885 -1.425 6.674; O -5.530 -0.834 3.543; H -5.336 0.141 3.512; H -6.354 -0.956 3.047; O 1.038 4.600 -2.291; H 0.616 5.467 -2.382; H 0.935 4.336 -1.339; O -4.816 1.769 3.537; H -5.523 2.412 3.697; H -4.330 2.108 2.742; O 0.397 2.254 -3.613; H 0.535 3.147 -3.218; H -0.563 2.173 -3.713; O 3.824 1.855 -0.905; H 4.405 1.092 -1.035; H 2.871 1.514 -0.983; O -0.803 2.768 2.150; H -0.539 1.867 2.394; H -0.159 3.039 1.443; O -3.408 2.652 1.360; H -3.671 3.548 1.101; H -2.451 2.726 1.615; O 3.803 4.164 -2.473; H 3.865 3.309 -1.987; H 2.840 4.360 -2.492; O 4.597 5.821 -0.435; H 4.333 5.294 -1.233; H 4.031 6.608 -0.457"}], "notes_on_the_results": {"doubts": ["[Ag(H₂O)₅]⁺: It has an imaginary wavenumber of 127i cm⁻¹, which was counted as real, so it may not be a minimum."]}, "run_times": ["a search by a learned potential (OrbMol-v2, with a cheap continuum), with single points by B3LYP-D4 in C-PCM water in PySCF, 3 runs (3 to 13 atoms): 18 to 96 s each on 8 vCPUs (AMD EPYC).", "relaxation of the likeliest forms by B3LYP-D4 in C-PCM water, in PySCF, 3 runs (3 to 13 atoms): 17 to 245 s each on 4 vCPUs (AMD EPYC).", "a search by a learned potential (OrbMol-v2, with a cheap continuum), with single points and forces by B3LYP-D4 in C-PCM water in PySCF, 3 runs (15 to 18 atoms): 85 to 358 s each on 8 vCPUs (AMD EPYC, Intel Xeon).", "relaxation of the likeliest forms by B3LYP-D4 in C-PCM water, in PySCF, 4 runs (15 to 18 atoms): 109 to 326 s each on 8 vCPUs (AMD EPYC, Intel Xeon).", "vibrations by B3LYP-D4 in C-PCM water, in PySCF, 6 runs (3 to 13 atoms): 5 to 550 s each on 4 vCPUs (AMD EPYC, Intel Xeon).", "def2-TZVPD single points in PySCF, in four functionals in SMD water, and in ωB97M-V also in C-PCM and a vacuum, 8 runs (3 to 16 atoms): 11 to 251 s each on 4 vCPUs (AMD EPYC, Intel Xeon).", "vibrations by B3LYP-D4 in C-PCM water, in PySCF (16 atoms): 132 s on 16 vCPUs (AMD EPYC).", "a search of outer waters by a learned potential (OrbMol-v2, with a cheap continuum), 9 runs (44 to 52 atoms): 441 to 939 s each on 32 vCPUs (AMD EPYC, Intel Xeon).", "relaxation with outer waters by B3LYP-D4 in C-PCM water, in PySCF, 9 runs (44 to 52 atoms): 346 to 924 s each on 16 vCPUs (AMD EPYC, Intel Xeon).", "def2-TZVPD single points in PySCF, in three functionals in SMD water, 9 runs (44 to 52 atoms): 520 to 1,067 s each on 16 vCPUs (AMD EPYC).", "vibrations with outer waters by B3LYP-D4 in C-PCM water, in PySCF, 9 runs (44 to 52 atoms): 1,184 to 1,834 s each on 32 vCPUs (AMD EPYC, Intel Xeon).", "a search for forms with more bound waters by a learned potential (OrbMol-v2, with a cheap continuum), with single points by B3LYP-D4 in C-PCM water in PySCF (18 atoms): 108 s on 8 vCPUs (AMD EPYC)."]}